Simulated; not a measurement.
{"formula": "Ba(BrO3)2", "space_group": "Fdd2", "property": "Bader charges", "method": {"name": "r²SCAN, with Bader's analysis of the density", "program": "our DFT code", "known_error": "In our tests on over 100 crystals, our DFT code's and VASP's mean charges of an element differed by 0.01 e in the median, and by about 0.3 e at most, in perchlorates, where our DFT code's match a calculation with all the electrons."}, "notes": ["A Bader charge is not an oxidation state: in a salt it's usually smaller, and in an alloy it also counts how the atoms share the space.", "Our own script averages the atoms' charges, and gives any maximum of the density on a bond between two like atoms of a non-metal or metalloid to those atoms.", "The remaining notes are on the crystal's structure and ground state.", "A real form can lie above another if it is made at high pressure or temperature. DFT can also misrank two forms, as r²SCAN puts rutile above anatase, and hcp Co above bcc.", "The gap in r²SCAN is typically 20 to 30% too narrow, by our tests."], "values": {"mean_charges_e": {"Ba": 1.72, "Br": 2.14, "O": -1.0}, "mean_basin_volumes_Å3": {"Ba": 24.1, "Br": 16.6, "O": 17.5}}, "structure": {"cell": {"a": 12.192, "b": 13.639, "c": 7.847}, "sites": [["Ba", "8a", 0, 0, 0], ["Br", "16b", 0.0549, 0.2298, 0.6935], ["O", "16b", 0.023, 0.3672, 0.235], ["O", "16b", 0.0386, 0.1916, 0.1206], ["O", "16b", 0.1241, 0.4476, 0.7738]], "relaxed_in": "r²SCAN", "starting_structure": "a calculated one from the Materials Project"}, "ground_state": {"method": "r²SCAN", "program": "our DFT code", "energy_above_hull_meV_per_atom": 131, "magnetic_order": "none"}, "notes_on_the_results": {"notes": ["The remaining notes are on the crystal's structure and ground state.", "Another structure of this formula, a measured one (COD 7222997) in space group C2/c, lies 12 meV per atom below the crystal."]}, "run_times": {"this_property": ["Our DFT code, r²SCAN single point with Bader charges (18 atoms, 5×5×5 k-mesh): 36 s on 4 vCPUs (AMD EPYC)."]}}